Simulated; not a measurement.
{"material": "amorphous Si₀.₆Al₀.₄O₁.₈ on monolayer MoSe₂", "family": "amorphous insulators on monolayer channels", "design": {"channel": "MoSe2", "host": "Si", "guest": "Al", "share": 0.4, "nitrogen": 0}, "what": "one periodic stack of amorphous Si₀.₆Al₀.₄O₁.₈ and monolayer MoSe₂, with two interfaces", "formula": "Al20Mo12H8O94Se24Si30", "method": "A stack is periodic, with one perfect trigonal prismatic sheet of 12 formula units between the two faces of a film of the insulator. The film was melted and quenched alone by the learned potential PET-MAD, with every mass set to 25 u, and four hydrogens on each face, which extra anions balance (two H₂O in an oxide). Restraints kept it within 21 Å, the anions apart, and each hydrogen on an anion near its face. That potential, with D3's dispersion, laid the sheet on the film and set the stack's height. Then r²SCAN+rVV10 relaxed its atoms for up to about eight steps at Γ, and r²SCAN at one other k-point lined up the sheet and the film's middle by the potentials at their atoms. The insulator's edges are medians over 6 cells of the glass alone, which PET-MAD quenched and r²SCAN relaxed. They are from PBE0 with 1/ε∞ of exact exchange, in one snapshot of PET-MAD's zero-point and 300 K vibrations. The sheet is cut from the 2H crystal, as r²SCAN+rVV10 relaxes that. Its edges are the free sheet's in HSE06, each moved as spin–orbit coupling moves r²SCAN's. The code is our DFT code, but for the crystal, the spin–orbit shifts and the glass's ε∞, which are VASP's.", "check_against_measurements": {"summary": "This method failed its check, against 20 barriers for holes by photoemission on MoS₂ and WS₂ of one or more layers. A change of insulator was 1.31 eV off (root mean square), where 0.5 was allowed and predicting no change gives 1.28. The values were 1.0 eV off, and the worst, one each of TiO₂ and ZnO, 2.5 eV. Three changes of channel on silica were 0.95 eV off, against 0.57. Six conduction edges by internal photoemission were from 0.4 eV too low to 1.4 eV too high. These figures are from before hydrogen was tethered to the anions in the melt. The channel's gap, which the barrier for electrons subtracts, is unchecked, as are the density, the permittivity and the bonds.", "properties": {}}, "caveats": ["The barriers rest on the dipoles of the film's faces, which the potential and the assumed amount of hydrogen set, and the standard errors leave that out. The potential feels no long-range field, and nothing keeps a film unpolarised. So a stack's barriers are for the film's middle, between faces whose own can differ by 2 eV. An insulator that is grown on a sheet may meet it quite differently, and its screening of the sheet's gap isn't included.", "A stack has a gap if r²SCAN gives it over 0.3 eV at its one k-point. The others are averaged in, and the mean is unsound if they are the majority.", "By our own rule, a cell is partly crystallised if its cations' strongest Bragg peak is over half a perfect crystal's. Glassy ones have 0.15 to 0.4 of it, and some lie between.", "The hybrid's gaps of these glasses can miss those of real films by about 2 eV either way. Silica's is 9.9 eV against a measured 8.9 (Afanas'ev and Stesmans, 2000).", "The quick quench leaves defects in some films, such as molecules of water, or silicon with under four anions."], "this_stack": {"electron_barrier_ev": 2.722, "hole_barrier_ev": 4.19, "r2scan_gap_at_one_k_point_ev": 2.003}, "mean_of_all_stacks": {"electron_barrier_ev": 2.117, "hole_barrier_ev": 4.793, "percent_with_a_gap": 100.0}, "partly_crystallised": false, "strongest_bragg_peak_of_the_cations": 0.213, "closest_pair_across_without_hydrogen": {"atoms": "Se–O", "angstrom": 3.07}, "hydrogens_on_no_anion": 0, "oxygens_with_two_or_more_hydrogens": 0, "silicons_with_under_four_anions": 0, "quench_ps": 13.8, "structure_from_learned_potential": {"lattice_angstrom": [[11.46, 0.0, 0.0], [-5.73, 9.924, 0.0], [0.0, 0.0, 28.532]], "sites_fractional": [["Mo", 0.1526, 0.6491, 0.0638], ["Se", 0.8194, 0.3167, 0.0053], ["Se", 0.8189, 0.3151, 0.1214], ["Mo", 0.3199, 0.9835, 0.0636], ["Se", 0.986, 0.6502, 0.0062], ["Se", 0.9867, 0.6481, 0.1224], ["Mo", 0.1521, 0.149, 0.0643], ["Se", 0.8189, 0.8143, 0.0083], ["Se", 0.82, 0.8166, 0.123], ["Mo", 0.3184, 0.482, 0.0642], ["Se", 0.9861, 0.1483, 0.0058], ["Se", 0.9861, 0.1505, 0.1221], ["Mo", 0.485, 0.8152, 0.0632], ["Se", 0.1532, 0.4828, 0.0056], ["Se", 0.1505, 0.4813, 0.1215], ["Mo", 0.486, 0.3158, 0.0641], ["Se", 0.1516, 0.9824, 0.0063], ["Se", 0.1545, 0.9837, 0.1223], ["Mo", 0.6521, 0.6483, 0.0652], ["Se", 0.3186, 0.3154, 0.0066], ["Se", 0.3193, 0.3159, 0.1222], ["Mo", 0.8206, 0.9833, 0.0643], ["Se", 0.4866, 0.648, 0.0062], ["Se", 0.4842, 0.6496, 0.1222], ["Mo", 0.6527, 0.1498, 0.0632], ["Se", 0.3191, 0.8163, 0.0055], ["Se", 0.3193, 0.817, 0.1211], ["Mo", 0.8199, 0.4825, 0.064], ["Se", 0.486, 0.1503, 0.0055], ["Se", 0.4867, 0.1492, 0.1216], ["Mo", 0.9873, 0.8161, 0.0651], ["Se", 0.6529, 0.4833, 0.0067], ["Se", 0.653, 0.4815, 0.1225], ["Mo", 0.9855, 0.3155, 0.0633], ["Se", 0.6536, 0.9824, 0.0054], ["Se", 0.6516, 0.9815, 0.1203], ["Al", 0.4874, 0.9228, 0.5892], ["O", 0.9877, 0.7398, 0.3312], ["O", 0.5896, 0.8228, 0.4414], ["O", 0.1689, 0.8263, 0.5304], ["O", 0.6729, 0.6212, 0.46], ["Al", 0.7926, 0.2383, 0.5863], ["Si", 0.3311, 0.9005, 0.7215], ["O", 0.2351, 0.4576, 0.5433], ["O", 0.7971, 0.9803, 0.6605], ["O", 0.702, 0.2302, 0.7048], ["Al", 0.5761, 0.6912, 0.4738], ["O", 0.179, 0.7358, 0.2839], ["Al", 0.1848, 0.5225, 0.3536], ["O", 0.3622, 0.3292, 0.6797], ["O", 0.9079, 0.9756, 0.3222], ["Si", 0.8733, 0.8584, 0.8504], ["O", 0.5309, 0.8015, 0.6205], ["O", 0.8626, 0.8974, 0.7502], ["O", 0.4202, 0.3874, 0.5321], ["O", 0.8591, 0.4641, 0.4701], ["Si", 0.5357, 0.8193, 0.3895], ["O", 0.1613, 0.2263, 0.502], ["Si", 0.8682, 0.5576, 0.7593], ["Si", 0.8739, 0.0277, 0.7798], ["O", 0.1388, 0.1944, 0.3209], ["O", 0.9432, 0.1745, 0.2651], ["O", 0.9053, 0.1722, 0.5901], ["O", 0.7182, 0.9977, 0.7776], ["O", 0.5446, 0.3075, 0.7391], ["O", 0.4296, 0.904, 0.5326], ["O", 0.6967, 0.2054, 0.4292], ["O", 0.0707, 0.1955, 0.672], ["O", 0.0751, 0.7766, 0.6146], ["O", 0.6711, 0.327, 0.8702], ["O", 0.9447, 0.58, 0.5533], ["Si", 0.5612, 0.4332, 0.7679], ["O", 0.2792, 0.9036, 0.776], ["Si", 0.296, 0.8312, 0.5008], ["Si", 0.0623, 0.2756, 0.7168], ["Al", 0.7686, 0.006, 0.605], ["O", 0.6571, 0.1073, 0.2174], ["O", 0.125, 0.628, 0.3689], ["O", 0.8999, 0.542, 0.7031], ["O", 0.2419, 0.853, 0.8563], ["Si", 0.8266, 0.6388, 0.3275], ["O", 0.2428, 0.4222, 0.3876], ["O", 0.6806, 0.4606, 0.5391], ["Si", 0.5149, 0.2914, 0.8627], ["Si", 0.7527, 0.8599, 0.3111], ["O", 0.0403, 0.476, 0.2529], ["Al", 0.8118, 0.8623, 0.6895], ["O", 0.8337, 0.366, 0.6243], ["O", 0.9383, 0.4402, 0.8716], ["Si", 0.3535, 0.4434, 0.7084], ["O", 0.0107, 0.857, 0.8393], ["Si", 0.1335, 0.7488, 0.3376], ["O", 0.403, 0.5522, 0.4591], ["O", 0.9381, 0.2383, 0.4773], ["O", 0.8856, 0.7692, 0.6765], ["Si", 0.5615, 0.1782, 0.7288], ["Si", 0.1879, 0.6075, 0.2618], ["Al", 0.5894, 0.7174, 0.5814], ["Al", 0.49, 0.7436, 0.6834], ["O", 0.7244, 0.5693, 0.7594], ["O", 0.7368, 0.7452, 0.8243], ["O", 0.2205, 0.2585, 0.5926], ["O", 0.0342, 0.3534, 0.3455], ["Al", 0.1059, 0.2568, 0.3713], ["O", 0.8235, 0.427, 0.7915], ["O", 0.0495, 0.1523, 0.4186], ["Si", 0.91, 0.9243, 0.5459], ["Al", 0.8253, 0.2937, 0.469], ["Al", 0.7579, 0.0952, 0.2597], ["O", 0.5998, 0.3702, 0.4297], ["O", 0.2555, 0.6786, 0.4906], ["Si", 0.3646, 0.9572, 0.3989], ["Al", 0.8528, 0.3619, 0.6827], ["Al", 0.9941, 0.7122, 0.6745], ["O", 0.5954, 0.2912, 0.2553], ["O", 0.0046, 0.6882, 0.774], ["O", 0.9247, 0.7918, 0.5407], ["O", 0.7835, 0.3031, 0.5323], ["O", 0.2125, 0.3779, 0.7371], ["Si", 0.0188, 0.0921, 0.2883], ["Si", 0.0176, 0.157, 0.4731], ["O", 0.6385, 0.7537, 0.7124], ["O", 0.9995, 0.0081, 0.5893], ["O", 0.9304, 0.005, 0.4975], ["O", 0.6534, 0.8409, 0.3539], ["Si", 0.2606, 0.3327, 0.5405], ["O", 0.9041, 0.0083, 0.8336], ["O", 0.8421, 0.8397, 0.9061], ["Si", 0.5963, 0.2433, 0.4029], ["O", 0.2615, 0.5608, 0.2992], ["O", 0.1827, 0.8386, 0.69], ["Al", 0.7106, 0.7298, 0.7647], ["Si", 0.3942, 0.5309, 0.4029], ["O", 0.4775, 0.9191, 0.3813], ["O", 0.4103, 0.8214, 0.7138], ["O", 0.2705, 0.6557, 0.2122], ["Si", 0.8024, 0.3483, 0.8419], ["Al", 0.0475, 0.1656, 0.6134], ["O", 0.4927, 0.3017, 0.6031], ["O", 0.3788, 0.574, 0.6798], ["Al", 0.3987, 0.9892, 0.8285], ["O", 0.7776, 0.1988, 0.8317], ["O", 0.3505, 0.897, 0.6219], ["Al", 0.3368, 0.2331, 0.6308], ["O", 0.708, 0.9265, 0.2694], ["O", 0.5132, 0.5079, 0.3864], ["Si", 0.8161, 0.4624, 0.5237], ["Si", 0.6516, 0.0623, 0.8106], ["O", 0.5045, 0.6932, 0.5286], ["O", 0.7692, 0.5915, 0.3798], ["O", 0.4417, 0.1196, 0.4001], ["Si", 0.2249, 0.9109, 0.6342], ["O", 0.7936, 0.5023, 0.2981], ["O", 0.2403, 0.8933, 0.3616], ["O", 0.3111, 0.9069, 0.4516], ["Si", 0.0269, 0.7407, 0.5561], ["O", 0.404, 0.6657, 0.38], ["Al", 0.1166, 0.8176, 0.8107], ["O", 0.5319, 0.9623, 0.8448], ["O", 0.7505, 0.8702, 0.566], ["O", 0.4608, 0.3281, 0.9098], ["Al", 0.3312, 0.5927, 0.5087], ["O", 0.4232, 0.058, 0.7052], ["O", 0.7913, 0.2592, 0.2887], ["O", 0.9831, 0.167, 0.7589], ["O", 0.0601, 0.0346, 0.2432], ["O", 0.5314, 0.3994, 0.8222], ["O", 0.4768, 0.4997, 0.7493], ["O", 0.9871, 0.3583, 0.7066], ["O", 0.5851, 0.5709, 0.5954], ["O", 0.6529, 0.0637, 0.5934], ["O", 0.2422, 0.0551, 0.6332], ["O", 0.7574, 0.7205, 0.3032], ["O", 0.6388, 0.2886, 0.3488], ["Si", 0.7019, 0.3384, 0.2979], ["O", 0.5555, 0.1052, 0.7795], ["O", 0.4132, 0.1373, 0.85], ["Si", 0.6453, 0.5232, 0.4158], ["Al", 0.9715, 0.336, 0.2884], ["Si", 0.5476, 0.4301, 0.5688], ["H", 0.365, 0.7177, 0.2164], ["H", 0.5955, 0.2206, 0.2362], ["H", 0.6033, 0.0296, 0.1983], ["H", 0.1, 0.9798, 0.25], ["H", 0.9174, 0.8967, 0.9258], ["H", 0.4988, 0.4226, 0.9161], ["H", 0.9355, 0.4179, 0.9044], ["H", 0.2188, 0.8616, 0.8881]]}, "structure_after_r2scan": {"lattice_angstrom": [[11.46, 0.0, 0.0], [-5.73, 9.924, 0.0], [0.0, 0.0, 28.532]], "sites_fractional": [["Mo", 0.0717, 0.6251, 0.0624], ["Se", 0.7388, 0.2918, 0.0043], ["Se", 0.7388, 0.2919, 0.121], ["Mo", 0.2394, 0.9584, 0.0622], ["Se", 0.9048, 0.625, 0.0043], ["Se", 0.906, 0.6248, 0.1212], ["Mo", 0.0719, 0.1254, 0.063], ["Se", 0.7371, 0.7908, 0.0053], ["Se", 0.7391, 0.7918, 0.1217], ["Mo", 0.2385, 0.4574, 0.0627], ["Se", 0.905, 0.1243, 0.0046], ["Se", 0.9054, 0.1251, 0.1214], ["Mo", 0.4036, 0.7899, 0.062], ["Se", 0.0715, 0.4574, 0.0044], ["Se", 0.0718, 0.4583, 0.1209], ["Mo", 0.4049, 0.2909, 0.0629], ["Se", 0.0715, 0.9584, 0.0049], ["Se", 0.0727, 0.9581, 0.1208], ["Mo", 0.5721, 0.6255, 0.0634], ["Se", 0.2387, 0.291, 0.0045], ["Se", 0.2385, 0.2914, 0.1213], ["Mo", 0.7391, 0.958, 0.063], ["Se", 0.4055, 0.6236, 0.0043], ["Se", 0.4048, 0.6245, 0.1206], ["Mo", 0.572, 0.1254, 0.0625], ["Se", 0.238, 0.7913, 0.0037], ["Se", 0.2382, 0.7918, 0.1204], ["Mo", 0.7397, 0.4584, 0.0629], ["Se", 0.4059, 0.1255, 0.0042], ["Se", 0.4052, 0.1242, 0.121], ["Mo", 0.9046, 0.7908, 0.063], ["Se", 0.5728, 0.4598, 0.0057], ["Se", 0.5723, 0.4578, 0.1213], ["Mo", 0.9048, 0.291, 0.0627], ["Se", 0.5724, 0.9581, 0.0044], ["Se", 0.5694, 0.9557, 0.1197], ["Al", 0.5089, 0.9312, 0.5896], ["O", 0.0009, 0.745, 0.3333], ["O", 0.6045, 0.8323, 0.4425], ["O", 0.1901, 0.8393, 0.532], ["O", 0.6861, 0.6278, 0.4607], ["Al", 0.8165, 0.2459, 0.5861], ["Si", 0.3515, 0.9054, 0.7222], ["O", 0.2569, 0.4649, 0.5453], ["O", 0.8207, 0.9865, 0.661], ["O", 0.7194, 0.2322, 0.6995], ["Al", 0.5917, 0.7003, 0.4743], ["O", 0.193, 0.7442, 0.2857], ["Al", 0.1958, 0.5269, 0.354], ["O", 0.3808, 0.3333, 0.6789], ["O", 0.9256, 0.9846, 0.3227], ["Si", 0.8992, 0.865, 0.8524], ["O", 0.5561, 0.8119, 0.6212], ["O", 0.8874, 0.9036, 0.751], ["O", 0.4416, 0.3949, 0.5316], ["O", 0.8805, 0.4703, 0.4697], ["Si", 0.553, 0.8285, 0.39], ["O", 0.1825, 0.2369, 0.5015], ["Si", 0.8871, 0.5614, 0.7595], ["Si", 0.9013, 0.0347, 0.781], ["O", 0.1564, 0.2038, 0.3205], ["O", 0.9573, 0.1821, 0.2659], ["O", 0.9257, 0.1761, 0.5899], ["O", 0.7471, 0.0079, 0.7779], ["O", 0.5708, 0.316, 0.7365], ["O", 0.4509, 0.9153, 0.5332], ["O", 0.7131, 0.2116, 0.4295], ["O", 0.0912, 0.206, 0.6715], ["O", 0.0945, 0.7819, 0.6153], ["O", 0.6876, 0.3302, 0.8695], ["O", 0.9674, 0.588, 0.5525], ["Si", 0.582, 0.4374, 0.7666], ["O", 0.2999, 0.9051, 0.777], ["Si", 0.3156, 0.8408, 0.5022], ["Si", 0.0836, 0.283, 0.7173], ["Al", 0.7871, 0.0117, 0.6061], ["O", 0.6754, 0.1137, 0.2162], ["O", 0.1404, 0.6347, 0.3704], ["O", 0.9192, 0.5468, 0.7032], ["O", 0.262, 0.8465, 0.8569], ["Si", 0.8402, 0.6451, 0.3283], ["O", 0.2569, 0.4306, 0.3882], ["O", 0.7029, 0.4677, 0.5386], ["Si", 0.5304, 0.2903, 0.8612], ["Si", 0.7701, 0.8689, 0.3119], ["O", 0.05, 0.4854, 0.2562], ["Al", 0.8339, 0.8687, 0.6906], ["O", 0.8653, 0.377, 0.6234], ["O", 0.9576, 0.4547, 0.8695], ["Si", 0.3759, 0.4502, 0.7071], ["O", 0.0346, 0.8604, 0.8404], ["Si", 0.1473, 0.7556, 0.3393], ["O", 0.4174, 0.5621, 0.4598], ["O", 0.9579, 0.2453, 0.4767], ["O", 0.906, 0.7738, 0.6776], ["Si", 0.5846, 0.1842, 0.7272], ["Si", 0.1997, 0.6156, 0.2631], ["Al", 0.6109, 0.7251, 0.5816], ["Al", 0.5136, 0.7515, 0.6842], ["O", 0.7452, 0.5763, 0.76], ["O", 0.7618, 0.754, 0.8258], ["O", 0.2415, 0.2626, 0.592], ["O", 0.0474, 0.3577, 0.3463], ["Al", 0.1229, 0.2636, 0.3713], ["O", 0.8381, 0.4278, 0.7905], ["O", 0.0702, 0.158, 0.4185], ["Si", 0.931, 0.9317, 0.5463], ["Al", 0.8438, 0.2991, 0.4686], ["Al", 0.7727, 0.1015, 0.2593], ["O", 0.6165, 0.3767, 0.4314], ["O", 0.271, 0.6861, 0.4942], ["Si", 0.3806, 0.9644, 0.3996], ["Al", 0.8739, 0.3677, 0.6821], ["Al", 0.014, 0.7166, 0.6751], ["O", 0.6075, 0.2947, 0.2565], ["O", 0.0244, 0.6904, 0.7748], ["O", 0.9432, 0.7977, 0.541], ["O", 0.8049, 0.3097, 0.5321], ["O", 0.2348, 0.3891, 0.7356], ["Si", 0.035, 0.1009, 0.2882], ["Si", 0.0384, 0.1646, 0.4729], ["O", 0.6611, 0.7619, 0.7142], ["O", 0.0223, 0.0139, 0.5896], ["O", 0.9526, 0.0138, 0.4982], ["O", 0.6734, 0.8515, 0.3556], ["Si", 0.2822, 0.3401, 0.5406], ["O", 0.9314, 0.0148, 0.8346], ["O", 0.8691, 0.8459, 0.9081], ["Si", 0.6121, 0.2501, 0.4038], ["O", 0.2743, 0.5678, 0.2999], ["O", 0.2033, 0.8438, 0.6904], ["Al", 0.7348, 0.7378, 0.7664], ["Si", 0.4087, 0.5388, 0.4035], ["O", 0.4933, 0.927, 0.3814], ["O", 0.4312, 0.8264, 0.7144], ["O", 0.2787, 0.6626, 0.2131], ["Si", 0.8205, 0.354, 0.842], ["Al", 0.0685, 0.1712, 0.6132], ["O", 0.5147, 0.3092, 0.6024], ["O", 0.4054, 0.5818, 0.6781], ["Al", 0.416, 0.9851, 0.8299], ["O", 0.8004, 0.2055, 0.8332], ["O", 0.3708, 0.9003, 0.6227], ["Al", 0.3586, 0.2386, 0.6299], ["O", 0.7236, 0.9337, 0.2704], ["O", 0.5246, 0.51, 0.3878], ["Si", 0.8385, 0.4693, 0.5233], ["Si", 0.6766, 0.0709, 0.8099], ["O", 0.5226, 0.7013, 0.5297], ["O", 0.7814, 0.597, 0.3804], ["O", 0.457, 0.1269, 0.4016], ["Si", 0.2456, 0.9157, 0.6345], ["O", 0.8062, 0.5086, 0.2987], ["O", 0.2543, 0.9001, 0.3633], ["O", 0.329, 0.9123, 0.4524], ["Si", 0.047, 0.7485, 0.5565], ["O", 0.4234, 0.6747, 0.3802], ["Al", 0.1374, 0.8172, 0.812], ["O", 0.5547, 0.9661, 0.8424], ["O", 0.7717, 0.8782, 0.5663], ["O", 0.4676, 0.3195, 0.9072], ["Al", 0.3484, 0.6007, 0.5105], ["O", 0.442, 0.0628, 0.706], ["O", 0.8038, 0.2643, 0.2896], ["O", 0.0126, 0.1729, 0.7596], ["O", 0.0734, 0.0442, 0.2424], ["O", 0.5476, 0.3977, 0.8201], ["O", 0.4973, 0.5038, 0.7482], ["O", 0.0027, 0.3613, 0.7095], ["O", 0.6082, 0.5788, 0.5946], ["O", 0.674, 0.0724, 0.5943], ["O", 0.2647, 0.0607, 0.6331], ["O", 0.773, 0.7285, 0.3042], ["O", 0.6531, 0.2963, 0.3498], ["Si", 0.7154, 0.3442, 0.2986], ["O", 0.5874, 0.1174, 0.7776], ["O", 0.4321, 0.1361, 0.8473], ["Si", 0.6584, 0.5284, 0.4168], ["Al", 0.9833, 0.3419, 0.2893], ["Si", 0.5697, 0.4376, 0.5681], ["H", 0.3701, 0.6809, 0.2143], ["H", 0.6102, 0.2269, 0.2366], ["H", 0.6177, 0.0345, 0.1982], ["H", 0.1201, 0.9949, 0.2469], ["H", 0.9466, 0.8904, 0.9283], ["H", 0.516, 0.4073, 0.9214], ["H", 0.9702, 0.4341, 0.9012], ["H", 0.241, 0.842, 0.8898]]}, "definitions": "The barrier for holes is the channel's valence edge less the insulator's, and that for electrons is the insulator's conduction edge less the channel's. By our own rule, the glass's valence edge passes over one filled level for every 20 anions, which in oxides usually puts it 0.2 to 0.7 eV under the highest, and with nitrogen can put it further. Its conduction edge passes over up to as many empty levels that are spread over fewer than ten atoms.", "run_times": ["r²SCAN and HSE06 on the channel in our DFT code, 2 runs (3 to 12 atoms): 10 to 58 s each on 16 vCPUs (AMD EPYC).", "melt, quench and vibrations of the glass with PET-MAD, 6 runs (112 atoms): 2,626 to 3,510 s each on 4 vCPUs (AMD EPYC).", "r²SCAN relaxation of the glass in our DFT code, 6 runs (112 atoms): 91 to 248 s each on 16 vCPUs (AMD EPYC, Intel Xeon).", "levels of the glass in our DFT code, once with HSE06 and twice with dielectric-dependent PBE0, 6 runs (112 atoms): 170 to 353 s each on 16 vCPUs (AMD EPYC, Intel Xeon).", "melt and quench of the film with PET-MAD, 16 runs (152 atoms): 1,633 to 2,027 s each on 4 vCPUs (AMD EPYC).", "relaxation of the sheet on the film with PET-MAD and D3, 16 runs (188 atoms): 135 to 854 s each on 4 vCPUs (AMD EPYC, Intel Xeon).", "r²SCAN+rVV10 relaxation of the stack in our DFT code, 16 runs (188 atoms): 65 to 359 s each on 16 vCPUs (AMD EPYC, Intel Xeon)."]}